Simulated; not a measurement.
{"formula": "Pd5ZnS", "space_group": "P4/mmm", "property": "electric field gradients and quadrupole couplings", "method": {"name": "r²SCAN", "program": "dft", "known_error": "In our tests on 74 crystals, 83 quadrupole couplings of various elements lay typically 10% from the measured ones, and within 25% four times in five, though small ones can be far off."}, "notes": ["The gradients are for atoms at rest. Vzz is the tensor's principal value of largest size. A coupling is the size of eQVzz/h, for the isotope's tabulated quadrupole moment Q (Stone, IAEA, INDC(NDS)-0833, 2021). A site's number counts its element's sites in the structure's order."], "caution": "Some of these results are doubtful; see the notes after them.", "structure": {"cell": {"a": 3.913, "c": 6.812}, "sites": [["Pd", "1a", 0, 0, 0], ["Pd", "4i", 0, 0.5, 0.2846], ["Zn", "1c", 0.5, 0.5, 0], ["S", "1b", 0, 0, 0.5]], "relaxed_in": "r²SCAN", "starting_structure": "a calculated one, made by putting other elements into a structure from the Materials Project or the Crystallography Open Database and relaxing it with the learned potential PET-OMat"}, "values": {"sites": {"Pd1": {"Vzz_1e21_V_per_m2": null}, "Pd2": {"Vzz_1e21_V_per_m2": null}, "Zn": {"Vzz_1e21_V_per_m2": -0.37, "asymmetry": 0.0, "Vzz_axis": "along c", "isotope": "67Zn", "quadrupole_coupling_size_MHz": 1.08, "highest_NQR_line_MHz": 0.325}, "S": {"Vzz_1e21_V_per_m2": -0.54, "asymmetry": 0.0, "isotope": "33S", "quadrupole_coupling_size_MHz": 0.905, "highest_NQR_line_MHz": 0.453}}}, "ground_state": {"method": "r²SCAN", "program": "dft", "energy_above_hull_meV_per_atom": 5, "magnetic_order": "none"}, "notes_on_the_results": {"notes": ["In 10²¹ V/m², Vzz comes out as −1.41 (asymmetry 0.00) at Pd1 and −2.33 (asymmetry 0.46) at Pd2. That isn't given as a value, since it's what is left of large parts that cancel, on which our codes have disagreed.", "At S, a coarser mesh of k-points may change the gradient by up to a quarter, or by 0.04 × 10²¹ V/m² where it is small."]}, "run_times": {"this_property": ["r²SCAN single point with electric field gradients (7 atoms, 3,600 k-points): 13 s on 16 vCPUs (AMD EPYC).", "r²SCAN single point with electric field gradients (7 atoms, 1,728 k-points): 23 s on 4 vCPUs (AMD EPYC).", "Together these used 5.0 vCPU-minutes."]}}